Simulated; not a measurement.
{"formula": "Zr3O3N2", "space_group": "Cm", "property": "piezoelectric response", "method": {"name": "r²SCAN, from the Berry phases and stresses of strained cells, the Born charges and the vibrations at Γ, at 0 K", "program": "dft", "known_error": "In our tests of r²SCAN on three crystals like wurtzite, d₃₃ was 2 to 20% from the measured one, and a soft crystal's coefficients, or those whose electrons' and atoms' parts largely cancel, can be much further off."}, "notes": ["The coefficients are the independent ones of one domain, in Voigt's notation, with x along a and y in the plane of a and b. e is for a held strain, and d for a free crystal.", "The remaining notes are on the crystal's structure and ground state.", "The gap in r²SCAN is typically 20 to 30% too narrow, by our tests."], "values": {"largest_longitudinal_e_C_per_m2": 0.3, "largest_longitudinal_d_pC_per_N": 2.2, "largest_shear_d_pC_per_N": 4.3, "size_of_hydrostatic_d_pC_per_N": 1.3, "largest_longitudinal_g_mV_m_per_N": 14.0, "largest_thickness_coupling_k2_percent": 0.2, "largest_shear_thickness_coupling_k2_percent": 0.3, "largest_clamped_film_e31f_C_per_m2": 0.29, "largest_harvesting_figure_GPa": 0.7, "e_C_per_m2": {"e11": 0.18, "e12": 0.36, "e13": 0.06, "e15": -0.01, "e24": 0.09, "e26": 0.14, "e31": 0.03, "e32": 0.11, "e33": 0.28, "e35": -0.01}, "d_pC_per_N": {"d11": 0.1, "d12": 1.2, "d13": -0.3, "d15": -0.2, "d24": 0.8, "d26": 4.3, "d31": -0.3, "d32": 0.1, "d33": 0.9, "d35": -0.1}, "elastic_constants_GPa": {"C11": 318, "C12": 148, "C13": 107, "C22": 306, "C23": 123, "C33": 318, "C44": 108, "C55": 81.9, "C66": 31.8, "C15": 6.3, "C25": 2.8, "C35": 0.8, "C46": -0.3}}, "structure": {"cell": {"a": 10.598, "b": 4.053, "c": 10.655, "beta": 90.39}, "sites": [["Zr", "2a", 0, 0, 0], ["Zr", "2a", 0.0025, 0, 0.3707], ["Zr", "2a", 0.0472, 0, 0.6823], ["Zr", "2a", 0.665, 0, 0.1903], ["Zr", "2a", 0.7147, 0, 0.4939], ["Zr", "2a", 0.7172, 0, 0.8711], ["O", "2a", 0.5504, 0, 0.0058], ["O", "2a", 0.6103, 0, 0.6866], ["O", "2a", 0.8093, 0, 0.0461], ["O", "2a", 0.8124, 0, 0.3188], ["O", "2a", 0.8975, 0, 0.8156], ["O", "2a", 0.9018, 0, 0.5502], ["N", "2a", 0.0934, 0, 0.1784], ["N", "2a", 0.153, 0, 0.8607], ["N", "2a", 0.1578, 0, 0.5159], ["N", "2a", 0.5596, 0, 0.3595]], "relaxed_in": "r²SCAN", "starting_structure": "a calculated one from the Materials Project"}, "ground_state": {"method": "r²SCAN", "program": "dft", "energy_above_hull_meV_per_atom": 3, "magnetic_order": "none"}, "notes_on_the_results": {"notes": ["The longitudinal e is largest in size along (x, y, z) = (0.61, 0.75, 0.26), at +0.30 C/m². Of that, +0.18 comes from the electrons with the atoms held, and +0.12 from the atoms' shifts, to which the vibration at 368 cm⁻¹ (51% O, 34% Zr and 15% N, by kinetic energy) gives +0.13.", "A plate's most nearly longitudinal thickness vibration has a coupling k² of up to 0.2%, with the plate's normal along (x, y, z) = (0.67, 0.73, 0.14). Along it, the static permittivity with the cell held is 17.0, and the stiffness against stretching is 265 GPa. A shear thickness vibration's k² is up to 0.3%, with the normal along b.", "In a film that its substrate holds in the plane, the transverse coefficient e₃₁,f, which is the charge on its faces for a stretch in the plane, is up to 0.29 C/m² in size, with the film's normal along (x, y, z) = (0.94, 0.00, 0.34). The harvesting figure e₃₁,f²/ε is up to 0.7 GPa, with the normal along (x, y, z) = (0.98, 0.00, 0.21), where the film's relative permittivity is 14.2.", "In size, the largest longitudinal d is 2.2 pC/N, along (x, y, z) = (0.57, 0.82, 0.07). The largest voltage coefficient g of a plate with electrodes on its faces, which is d over the free crystal's permittivity, both along its normal, is 14.0 mV m/N, along (x, y, z) = (0.63, 0.78, 0.04). The largest shear coefficient of any cut is 4.3 pC/N in size, with the field along b, and the shear in a plane that contains the field. The hydrostatic coefficient, which is the polarisation that an equal pressure on all sides gives, is 1.3 pC/N in size."]}, "run_times": {"this_property": ["r²SCAN DFPT Γ-point phonons, permittivity and Born charges with their ground state (16 atoms, 48 k-points, 256-point k-mesh for the field's response in a reduced basis): 19 min on 16 vCPUs (Intel Xeon).", "r²SCAN single point with Berry-phase polarisation, 5 runs (16 atoms, 108 k-points): 94 s to 2.1 min each on 4 vCPUs (Intel Xeon), summing to 9.4 min.", "r²SCAN single point with Berry-phase polarisation, 4 runs (16 atoms, 108 k-points): 29 to 48 s each on 16 vCPUs (AMD EPYC), summing to 2.6 min.", "Together these used 6.4 vCPU-hours."]}}